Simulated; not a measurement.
{"material": "amorphous Lu₂O₃ on monolayer WSe₂", "family": "amorphous insulators on monolayer channels", "design": {"channel": "WSe2", "host": "Lu", "guest": null, "share": 0.2, "nitrogen": 0}, "what": "one periodic stack of amorphous Lu₂O₃ and monolayer WSe₂, with two interfaces", "formula": "Lu48W12H8O76Se24", "method": "A stack is periodic, with one perfect trigonal prismatic sheet of 12 formula units between the two faces of a film of the insulator. The film was melted and quenched alone by the learned potential PET-MAD, with every mass set to 25 u, and four hydrogens on each face, which extra anions balance (two H₂O in an oxide). Restraints kept it within 21 Å, the anions apart, and each hydrogen on an anion near its face. That potential, with D3's dispersion, laid the sheet on the film and set the stack's height. Then r²SCAN+rVV10 relaxed its atoms for up to about eight steps at Γ, and r²SCAN at one other k-point lined up the sheet and the film's middle by the potentials at their atoms. The insulator's edges are medians over 6 cells of the glass alone, which PET-MAD quenched and r²SCAN relaxed. They are from PBE0 with 1/ε∞ of exact exchange, in one snapshot of PET-MAD's zero-point and 300 K vibrations. The sheet is cut from the 2H crystal, as r²SCAN+rVV10 relaxes that. Its edges are the free sheet's in HSE06, each moved as spin–orbit coupling moves r²SCAN's. The code is our DFT code, but for the crystal, the spin–orbit shifts and the glass's ε∞, which are VASP's.", "check_against_measurements": {"summary": "This method failed its check, against 20 barriers for holes by photoemission on MoS₂ and WS₂ of one or more layers. A change of insulator was 1.31 eV off (root mean square), where 0.5 was allowed and predicting no change gives 1.28. The values were 1.0 eV off, and the worst, one each of TiO₂ and ZnO, 2.5 eV. Three changes of channel on silica were 0.95 eV off, against 0.57. Six conduction edges by internal photoemission were from 0.4 eV too low to 1.4 eV too high. These figures are from before hydrogen was tethered to the anions in the melt. The channel's gap, which the barrier for electrons subtracts, is unchecked, as are the density, the permittivity and the bonds.", "properties": {}}, "caveats": ["The barriers rest on the dipoles of the film's faces, which the potential and the assumed amount of hydrogen set, and the standard errors leave that out. The potential feels no long-range field, and nothing keeps a film unpolarised. So a stack's barriers are for the film's middle, between faces whose own can differ by 2 eV. An insulator that is grown on a sheet may meet it quite differently, and its screening of the sheet's gap isn't included.", "A stack has a gap if r²SCAN gives it over 0.3 eV at its one k-point. The others are averaged in, and the mean is unsound if they are the majority.", "By our own rule, a cell is partly crystallised if its cations' strongest Bragg peak is over half a perfect crystal's. Glassy ones have 0.15 to 0.4 of it, and some lie between.", "The hybrid's gaps of these glasses can miss those of real films by about 2 eV either way. Silica's is 9.9 eV against a measured 8.9 (Afanas'ev and Stesmans, 2000).", "The quick quench leaves defects in some films, such as molecules of water, or silicon with under four anions."], "this_stack": {"electron_barrier_ev": 2.224, "hole_barrier_ev": 1.508, "r2scan_gap_at_one_k_point_ev": 1.566}, "mean_of_all_stacks": {"electron_barrier_ev": 2.285, "hole_barrier_ev": 1.447, "percent_with_a_gap": 100.0}, "partly_crystallised": false, "strongest_bragg_peak_of_the_cations": 0.337, "closest_pair_across_without_hydrogen": {"atoms": "Se–O", "angstrom": 2.74}, "hydrogens_on_no_anion": 0, "oxygens_with_two_or_more_hydrogens": 0, "quench_ps": 14.7, "structure_from_learned_potential": {"lattice_angstrom": [[11.424, 0.0, 0.0], [-5.712, 9.894, 0.0], [0.0, 0.0, 24.765]], "sites_fractional": [["W", 0.1843, 0.6926, 0.0588], ["Se", 0.8474, 0.3579, 0.9921], ["Se", 0.8485, 0.3598, 0.1268], ["W", 0.3485, 0.0254, 0.0604], ["Se", 0.0151, 0.6928, 0.9925], ["Se", 0.0168, 0.6906, 0.1239], ["W", 0.1797, 0.1901, 0.0617], ["Se", 0.8488, 0.8603, 0.9931], ["Se", 0.8494, 0.8622, 0.1271], ["W", 0.3485, 0.5255, 0.0611], ["Se", 0.0164, 0.1926, 0.9927], ["Se", 0.0141, 0.1939, 0.1279], ["W", 0.5157, 0.8602, 0.0608], ["Se", 0.1836, 0.5248, 0.9924], ["Se", 0.1809, 0.5258, 0.127], ["W", 0.5143, 0.3571, 0.0615], ["Se", 0.1832, 0.0274, 0.9932], ["Se", 0.1815, 0.0239, 0.1282], ["W", 0.6819, 0.6941, 0.061], ["Se", 0.3468, 0.3554, 0.9961], ["Se", 0.3476, 0.3584, 0.1287], ["W", 0.8492, 0.0283, 0.0601], ["Se", 0.5156, 0.6936, 0.9948], ["Se", 0.515, 0.693, 0.1284], ["W", 0.6816, 0.1925, 0.0601], ["Se", 0.3505, 0.8606, 0.9926], ["Se", 0.3475, 0.8578, 0.1273], ["W", 0.847, 0.5239, 0.059], ["Se", 0.5147, 0.1927, 0.9933], ["Se", 0.5152, 0.1909, 0.128], ["W", 0.0166, 0.8612, 0.0598], ["Se", 0.6781, 0.5259, 0.994], ["Se", 0.6827, 0.5261, 0.1273], ["W", 0.0146, 0.3588, 0.0596], ["Se", 0.6817, 0.0257, 0.9931], ["Se", 0.6823, 0.0271, 0.1275], ["O", 0.221, 0.4171, 0.7087], ["O", 0.2708, 0.9708, 0.7673], ["O", 0.047, 0.8419, 0.6788], ["O", 0.278, 0.9343, 0.4185], ["O", 0.7088, 0.5359, 0.5206], ["Lu", 0.782, 0.4577, 0.5854], ["Lu", 0.0786, 0.136, 0.4885], ["Lu", 0.0701, 0.9046, 0.3775], ["Lu", 0.7485, 0.3158, 0.3389], ["Lu", 0.5801, 0.291, 0.799], ["Lu", 0.4579, 0.0396, 0.4626], ["O", 0.137, 0.5688, 0.5323], ["Lu", 0.2595, 0.0718, 0.6947], ["Lu", 0.8468, 0.7465, 0.5], ["O", 0.277, 0.6459, 0.3061], ["O", 0.2341, 0.6492, 0.6731], ["Lu", 0.9182, 0.9175, 0.7145], ["O", 0.8548, 0.9868, 0.7881], ["O", 0.7163, 0.7482, 0.7168], ["O", 0.1831, 0.0831, 0.5428], ["O", 0.6479, 0.2709, 0.625], ["Lu", 0.8333, 0.8363, 0.2745], ["O", 0.7872, 0.0268, 0.4005], ["Lu", 0.635, 0.851, 0.4453], ["Lu", 0.1067, 0.7802, 0.7817], ["Lu", 0.5754, 0.5349, 0.8612], ["Lu", 0.0604, 0.2405, 0.6733], ["Lu", 0.9467, 0.6297, 0.2954], ["Lu", 0.2597, 0.1167, 0.8319], ["O", 0.815, 0.347, 0.5165], ["O", 0.9483, 0.4735, 0.6262], ["O", 0.1572, 0.1657, 0.7601], ["O", 0.5721, 0.116, 0.3034], ["Lu", 0.4253, 0.84, 0.6729], ["O", 0.3241, 0.5255, 0.3929], ["O", 0.8533, 0.7254, 0.3369], ["Lu", 0.6618, 0.3642, 0.4674], ["O", 0.1299, 0.1124, 0.4081], ["O", 0.9972, 0.6063, 0.7295], ["Lu", 0.8185, 0.1991, 0.4581], ["O", 0.642, 0.1888, 0.4159], ["O", 0.001, 0.7835, 0.4476], ["Lu", 0.3712, 0.4081, 0.7615], ["O", 0.8326, 0.8904, 0.6289], ["O", 0.7783, 0.4607, 0.3984], ["O", 0.9529, 0.2879, 0.7385], ["O", 0.0128, 0.3181, 0.418], ["O", 0.6909, 0.7023, 0.4355], ["Lu", 0.7941, 0.5982, 0.7344], ["O", 0.6164, 0.1334, 0.7612], ["O", 0.4548, 0.6023, 0.8018], ["O", 0.1252, 0.797, 0.3229], ["Lu", 0.9951, 0.3659, 0.5685], ["Lu", 0.1459, 0.7506, 0.4923], ["O", 0.9876, 0.9904, 0.313], ["Lu", 0.3246, 0.5151, 0.6373], ["O", 0.0057, 0.7405, 0.5623], ["O", 0.3938, 0.511, 0.9056], ["Lu", 0.5305, 0.5633, 0.4972], ["O", 0.5183, 0.417, 0.4346], ["O", 0.0865, 0.0776, 0.6595], ["O", 0.6261, 0.9975, 0.4969], ["Lu", 0.1246, 0.47, 0.3488], ["O", 0.8434, 0.176, 0.307], ["O", 0.427, 0.6772, 0.483], ["O", 0.7117, 0.4558, 0.2937], ["Lu", 0.3296, 0.3487, 0.3856], ["O", 0.2206, 0.6885, 0.8026], ["O", 0.6546, 0.7763, 0.5377], ["Lu", 0.4526, 0.9693, 0.8007], ["O", 0.5123, 0.8595, 0.7455], ["O", 0.6933, 0.4273, 0.8683], ["Lu", 0.9155, 0.89, 0.8523], ["O", 0.4924, 0.8386, 0.8575], ["Lu", 0.4542, 0.6516, 0.3268], ["O", 0.8756, 0.1866, 0.6307], ["Lu", 0.7866, 0.0129, 0.5759], ["O", 0.4823, 0.2, 0.515], ["O", 0.1689, 0.3181, 0.3269], ["O", 0.3268, 0.949, 0.6496], ["O", 0.35, 0.8979, 0.5278], ["O", 0.472, 0.7184, 0.6227], ["O", 0.8937, 0.7155, 0.2295], ["O", 0.4986, 0.8412, 0.38], ["O", 0.5814, 0.9805, 0.6097], ["O", 0.1047, 0.8684, 0.8629], ["O", 0.0698, 0.0956, 0.8664], ["O", 0.6446, 0.8227, 0.2916], ["Lu", 0.5505, 0.3651, 0.6729], ["O", 0.1602, 0.3441, 0.5993], ["Lu", 0.6448, 0.686, 0.634], ["Lu", 0.0327, 0.9334, 0.595], ["O", 0.3846, 0.2085, 0.6268], ["O", 0.1657, 0.4201, 0.8187], ["Lu", 0.4727, 0.0894, 0.5928], ["O", 0.9488, 0.4491, 0.3104], ["O", 0.4774, 0.5047, 0.6834], ["O", 0.4215, 0.247, 0.7365], ["O", 0.7083, 0.7485, 0.8611], ["Lu", 0.2815, 0.7902, 0.3641], ["O", 0.4441, 0.1152, 0.849], ["O", 0.7184, 0.3843, 0.7264], ["Lu", 0.6749, 0.56, 0.373], ["O", 0.1661, 0.637, 0.4193], ["Lu", 0.9994, 0.1513, 0.3568], ["Lu", 0.2231, 0.5126, 0.4681], ["Lu", 0.7616, 0.237, 0.6982], ["O", 0.4636, 0.4871, 0.5759], ["O", 0.6129, 0.5001, 0.7804], ["Lu", 0.632, 0.7964, 0.7865], ["Lu", 0.3162, 0.6098, 0.8529], ["O", 0.9199, 0.9482, 0.5242], ["O", 0.9256, 0.7894, 0.7813], ["Lu", 0.3497, 0.2766, 0.552], ["Lu", 0.4788, 0.8149, 0.549], ["Lu", 0.6558, 0.9916, 0.3303], ["O", 0.9296, 0.1802, 0.5217], ["Lu", 0.0265, 0.2034, 0.8072], ["O", 0.2665, 0.3449, 0.4829], ["O", 0.3939, 0.3276, 0.8387], ["Lu", 0.0753, 0.6818, 0.646], ["O", 0.4924, 0.4888, 0.3289], ["Lu", 0.1184, 0.5095, 0.7475], ["O", 0.7378, 0.5635, 0.6462], ["H", 0.8828, 0.2307, 0.2754], ["H", 0.9315, 0.7286, 0.1938], ["H", 0.5313, 0.1136, 0.2693], ["H", 0.6382, 0.4474, 0.2726], ["H", 0.5393, 0.8714, 0.8912], ["H", 0.3438, 0.418, 0.8924], ["H", 0.7136, 0.3923, 0.9], ["H", 0.1377, 0.8557, 0.8968]]}, "structure_after_r2scan": {"lattice_angstrom": [[11.424, 0.0, 0.0], [-5.712, 9.894, 0.0], [0.0, 0.0, 24.765]], "sites_fractional": [["W", 0.2039, 0.7016, 0.0641], ["Se", 0.8677, 0.3678, 0.9972], ["Se", 0.8679, 0.369, 0.1323], ["W", 0.3679, 0.0347, 0.0653], ["Se", 0.0354, 0.7016, 0.997], ["Se", 0.0376, 0.6999, 0.13], ["W", 0.2002, 0.1998, 0.0664], ["Se", 0.8686, 0.8692, 0.9973], ["Se", 0.8681, 0.8713, 0.1316], ["W", 0.3682, 0.5341, 0.0656], ["Se", 0.0365, 0.2028, 0.9974], ["Se", 0.0335, 0.2023, 0.133], ["W", 0.5354, 0.8687, 0.0652], ["Se", 0.2032, 0.5342, 0.9973], ["Se", 0.2016, 0.5352, 0.1325], ["W", 0.5344, 0.3675, 0.066], ["Se", 0.2022, 0.0361, 0.9976], ["Se", 0.201, 0.0331, 0.1333], ["W", 0.701, 0.7023, 0.0652], ["Se", 0.3665, 0.3648, 0.9997], ["Se", 0.3677, 0.3675, 0.1337], ["W", 0.8685, 0.0372, 0.0645], ["Se", 0.5338, 0.7011, 0.9981], ["Se", 0.5348, 0.7018, 0.133], ["W", 0.7012, 0.2016, 0.065], ["Se", 0.3696, 0.8697, 0.9971], ["Se", 0.3683, 0.8677, 0.1325], ["W", 0.8669, 0.5344, 0.0644], ["Se", 0.5342, 0.2017, 0.9978], ["Se", 0.5348, 0.2008, 0.133], ["W", 0.0357, 0.869, 0.0647], ["Se", 0.699, 0.5353, 0.9977], ["Se", 0.7017, 0.5355, 0.1325], ["W", 0.0348, 0.3688, 0.065], ["Se", 0.701, 0.0353, 0.9971], ["Se", 0.7019, 0.0356, 0.1326], ["O", 0.216, 0.4072, 0.7071], ["O", 0.2773, 0.9679, 0.7645], ["O", 0.0459, 0.8415, 0.6793], ["O", 0.2817, 0.9499, 0.4077], ["O", 0.7049, 0.5337, 0.5168], ["Lu", 0.7809, 0.4637, 0.5834], ["Lu", 0.0706, 0.1332, 0.4869], ["Lu", 0.0759, 0.9107, 0.3768], ["Lu", 0.7364, 0.3086, 0.3352], ["Lu", 0.576, 0.2942, 0.7971], ["Lu", 0.4532, 0.0343, 0.4576], ["O", 0.1341, 0.5668, 0.5321], ["Lu", 0.2572, 0.0677, 0.6919], ["Lu", 0.8413, 0.7451, 0.4966], ["O", 0.2678, 0.642, 0.3032], ["O", 0.2305, 0.6446, 0.6742], ["Lu", 0.9252, 0.9243, 0.716], ["O", 0.8483, 0.9836, 0.7907], ["O", 0.7191, 0.7527, 0.717], ["O", 0.1752, 0.0786, 0.5404], ["O", 0.6452, 0.2727, 0.6214], ["Lu", 0.8268, 0.8339, 0.2753], ["O", 0.7796, 0.0222, 0.3973], ["Lu", 0.6275, 0.8467, 0.4428], ["Lu", 0.1071, 0.7804, 0.7798], ["Lu", 0.5731, 0.535, 0.8631], ["Lu", 0.0538, 0.2354, 0.6698], ["Lu", 0.9307, 0.6213, 0.2984], ["Lu", 0.2571, 0.1154, 0.8293], ["O", 0.8109, 0.3469, 0.5134], ["O", 0.943, 0.4721, 0.6258], ["O", 0.1299, 0.1302, 0.7575], ["O", 0.5647, 0.113, 0.2988], ["Lu", 0.4216, 0.837, 0.6724], ["O", 0.3131, 0.522, 0.3905], ["O", 0.8369, 0.7202, 0.3371], ["Lu", 0.6579, 0.3615, 0.4646], ["O", 0.1255, 0.1155, 0.406], ["O", 0.9931, 0.6038, 0.7284], ["Lu", 0.8127, 0.1953, 0.456], ["O", 0.6383, 0.1856, 0.4119], ["O", 0.0036, 0.7899, 0.4466], ["Lu", 0.3713, 0.4162, 0.7612], ["O", 0.8318, 0.8962, 0.6295], ["O", 0.7704, 0.4585, 0.3936], ["O", 0.948, 0.2858, 0.7372], ["O", 0.0052, 0.3133, 0.415], ["O", 0.6836, 0.6982, 0.4338], ["Lu", 0.7914, 0.6008, 0.7324], ["O", 0.615, 0.1374, 0.7594], ["O", 0.4582, 0.6047, 0.8035], ["O", 0.1122, 0.7883, 0.3215], ["Lu", 0.9871, 0.3632, 0.5674], ["Lu", 0.1359, 0.7419, 0.4943], ["O", 0.987, 0.9878, 0.3113], ["Lu", 0.3213, 0.5092, 0.6358], ["O", 0.9948, 0.7315, 0.5615], ["O", 0.3892, 0.5115, 0.9086], ["Lu", 0.5252, 0.5593, 0.4981], ["O", 0.5093, 0.4127, 0.4334], ["O", 0.0886, 0.0784, 0.655], ["O", 0.6209, 0.9938, 0.4947], ["Lu", 0.1143, 0.4645, 0.3462], ["O", 0.8334, 0.1698, 0.3041], ["O", 0.4214, 0.6719, 0.4809], ["O", 0.6958, 0.4483, 0.2909], ["Lu", 0.3175, 0.3427, 0.3853], ["O", 0.2082, 0.6779, 0.8038], ["O", 0.6478, 0.7708, 0.5377], ["Lu", 0.4566, 0.9732, 0.8004], ["O", 0.5116, 0.8582, 0.7451], ["O", 0.6738, 0.4119, 0.8742], ["Lu", 0.9149, 0.8891, 0.8526], ["O", 0.4877, 0.8362, 0.8579], ["Lu", 0.4436, 0.6469, 0.3247], ["O", 0.8686, 0.187, 0.6287], ["Lu", 0.7801, 0.0112, 0.5746], ["O", 0.4792, 0.1941, 0.5111], ["O", 0.1592, 0.3145, 0.324], ["O", 0.3213, 0.9417, 0.6453], ["O", 0.3417, 0.891, 0.5217], ["O", 0.4646, 0.7141, 0.621], ["O", 0.8954, 0.7168, 0.2291], ["O", 0.4884, 0.8367, 0.3788], ["O", 0.5766, 0.9763, 0.6078], ["O", 0.1084, 0.8726, 0.8616], ["O", 0.069, 0.0981, 0.8675], ["O", 0.6364, 0.8201, 0.2906], ["Lu", 0.5422, 0.3648, 0.6688], ["O", 0.152, 0.3425, 0.5974], ["Lu", 0.6447, 0.6926, 0.6348], ["Lu", 0.0247, 0.929, 0.5934], ["O", 0.3802, 0.2016, 0.6239], ["O", 0.1724, 0.416, 0.8149], ["Lu", 0.4731, 0.0876, 0.5899], ["O", 0.9375, 0.4414, 0.3074], ["O", 0.4789, 0.511, 0.6839], ["O", 0.4139, 0.25, 0.735], ["O", 0.7081, 0.7503, 0.865], ["Lu", 0.2709, 0.7845, 0.3625], ["O", 0.4423, 0.1166, 0.8484], ["O", 0.7091, 0.3857, 0.7232], ["Lu", 0.6594, 0.5525, 0.3714], ["O", 0.1574, 0.6357, 0.4193], ["Lu", 0.9896, 0.1468, 0.3543], ["Lu", 0.2175, 0.5098, 0.4667], ["Lu", 0.7594, 0.2426, 0.6957], ["O", 0.4565, 0.475, 0.5758], ["O", 0.6205, 0.5075, 0.784], ["Lu", 0.634, 0.7985, 0.7863], ["Lu", 0.3143, 0.6081, 0.8517], ["O", 0.9115, 0.9448, 0.5228], ["O", 0.9252, 0.7892, 0.7818], ["Lu", 0.3469, 0.2675, 0.5478], ["Lu", 0.4708, 0.8091, 0.5471], ["Lu", 0.6447, 0.9878, 0.3286], ["O", 0.9224, 0.1778, 0.5201], ["Lu", 0.0226, 0.1973, 0.8054], ["O", 0.2598, 0.3418, 0.4809], ["O", 0.3882, 0.3271, 0.837], ["Lu", 0.0737, 0.6803, 0.6463], ["O", 0.4784, 0.4822, 0.3265], ["Lu", 0.1134, 0.5038, 0.7458], ["O", 0.733, 0.5664, 0.6438], ["H", 0.8731, 0.2274, 0.273], ["H", 0.9724, 0.7645, 0.2058], ["H", 0.5055, 0.1064, 0.2699], ["H", 0.6202, 0.4383, 0.2701], ["H", 0.5417, 0.8638, 0.8902], ["H", 0.3373, 0.4179, 0.8961], ["H", 0.6575, 0.3506, 0.9037], ["H", 0.1485, 0.8601, 0.8936]]}, "definitions": "The barrier for holes is the channel's valence edge less the insulator's, and that for electrons is the insulator's conduction edge less the channel's. By our own rule, the glass's valence edge passes over one filled level for every 20 anions, which in oxides usually puts it 0.2 to 0.7 eV under the highest, and with nitrogen can put it further. Its conduction edge passes over up to as many empty levels that are spread over fewer than ten atoms.", "run_times": ["r²SCAN and HSE06 on the channel in our DFT code, 2 runs (3 to 12 atoms): 24 to 45 s each on 16 vCPUs (AMD EPYC, Intel Xeon).", "melt, quench and vibrations of the glass with PET-MAD, 6 runs (100 atoms): 776 to 1,995 s each on 4 vCPUs (AMD EPYC, Intel Xeon).", "r²SCAN relaxation of the glass in our DFT code, 6 runs (100 atoms): 135 to 831 s each on 16 vCPUs (AMD EPYC).", "levels of the glass in our DFT code, once with HSE06 and twice with dielectric-dependent PBE0, 6 runs (100 atoms): 531 to 915 s each on 16 vCPUs (AMD EPYC, Intel Xeon).", "melt and quench of the film with PET-MAD, 16 runs (132 atoms): 751 to 2,851 s each on 4 vCPUs (AMD EPYC, Intel Xeon).", "relaxation of the sheet on the film with PET-MAD and D3, 16 runs (168 atoms): 379 to 707 s each on 4 vCPUs (AMD EPYC).", "r²SCAN+rVV10 relaxation of the stack in our DFT code, 16 runs (168 atoms): 121 to 255 s each on 16 vCPUs (AMD EPYC, Intel Xeon)."]}